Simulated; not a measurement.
{"material": "amorphous Zn₇₄In₁₃W₁₃ oxide", "family": "amorphous oxide semiconductors", "design": {"base": "Zn", "second": "W", "second_percent": 13, "third": "In", "third_percent": 13, "fourth": null, "fourth_percent": 0}, "nominal_atomic_percent": {"In": 5.59, "O": 56.99, "W": 5.59, "Zn": 31.83}, "method": "One cell of this glass, which learned potentials quenched from the melt and DFT then relaxed. One cell's values scatter about the glass's. Springs kept the hot anions from pairing. So fast a quench leaves more disorder than a real glass has, and the composition may really crystallise or unmix. VASP then calculated the cells in r²SCAN+rVV10 at one k-point, without spin. A cell counts as relaxed if no force is over 0.15 eV/Å. A learned potential proposes how the ions follow a strain or a field, and directions in which it slides are pinned. That can leave one cell's modulus a fifth too high. The moduli are Voigt's averages, an upper bound. Neighbours are counted within 1.32 times the cation's usual distance to its three nearest anions, and their means are over the cations. The mean bond length averages each kind of bond's median. The formation energy is from the elements' crystals and molecules, whose runs had their own cutoff and k-meshes, with no correction. The electrons' responses are plain r²SCAN's. ε∞ is from our DFT code, by perturbation theory on a 3×3×3 mesh, with the cells as VASP had relaxed them. The ions' part of κ is VASP's, with Born charges from a finite field at one k-point. The spectrum is VASP's, of independent electrons on a 3×3×3 mesh, with the empty bands raised by HSE06's shift. Tauc's line is fitted where α is 30,000 to 200,000 per cm, and no gap is given where it ends well below the cells' lowest transitions. The index is at 633 nm, from our DFT code's ε∞, with that spectrum's dispersion.", "check_against_measurements": {"summary": "Against measurements on dense films and bulk glasses of oxides and oxynitrides, this method's mean error, and its root-mean-square error in a change, were: density 1% low and 5% (45 cases); Young's modulus 18% low and 21% (29 cases); index 1% high and 3% (34 cases); dielectric constant κ 3% low and 37% (76 cases); Tauc gap 13% low and 23% (31 cases, and 1 with no value). Over amorphous materials of all sorts, they were 1% high and 2% for 50 bond lengths, and 1% high and 13% for 53 coordination numbers. No formation energy or thermal conductivity was compared. Those cases had ε∞ from VASP's finite field at one k-point, so the index and κ with our DFT code's ε∞ haven't been compared with measurements.", "properties": {"density": {"bar": "met", "least_change_taken_as_resolved": "12%"}, "Young's modulus": {"bar": "missed, with an error in a change of 21% (23% among films), against a bar of 11% and 64% for predicting no change", "least_change_taken_as_resolved": "26%"}, "refractive index": {"bar": "missed, with an error in a change of 4.1% among films, against a bar of 3.5% and 19% for predicting no change", "least_change_taken_as_resolved": "7%"}, "dielectric constant κ": {"bar": "missed, with an error in a change of 37% (45% among films), against a bar of 15% and 90% for predicting no change", "least_change_taken_as_resolved": "57%"}, "mean bond length": {"bar": "missed, with an error in a change of 2.7% among films, against a bar of 2% and 22% for predicting no change", "least_change_taken_as_resolved": "4%"}, "mean coordination number": {"bar": "missed, with an error in a change of 13% (15% among films), against a bar of 10% and 69% for predicting no change", "least_change_taken_as_resolved": "17%"}}}, "atoms_in_the_cell": {"In": 6, "O": 55, "W": 5, "Zn": 31}, "density_g_per_cm3": 6.301, "youngs_modulus_gpa": 91.891, "mean_coordination": 4.738, "mean_bond_length_angstrom": 2.013, "formation_energy_ev_per_atom": -1.738, "static_dielectric_constant": 17.844, "refractive_index": 2.156, "bulk_modulus_gpa": 102.633, "shear_modulus_gpa": 34.014, "electronic_dielectric_constant": 4.395, "hse06_gap_between_levels_at_gamma_ev": 2.658, "failures": [], "structure_from_the_learned_potential": {"cubic_cell_side_angstrom": 10.618, "positions_angstrom": {"In": [[7.836, 9.274, 5.782], [2.058, 0.945, 5.553], [8.744, 6.119, 3.467], [0.163, 3.649, 2.958], [1.872, 4.159, 10.407], [5.115, 0.485, 6.637]], "O": [[2.643, 7.546, 7.43], [1.763, 2.485, 4.034], [5.342, 5.092, 7.797], [8.16, 1.777, 10.395], [4.017, 8.638, 3.974], [0.021, 8.305, 7.651], [2.403, 5.996, 9.439], [5.089, 1.631, 0.703], [6.207, 4.015, 2.066], [0.538, 5.86, 7.115], [0.124, 5.446, 4.064], [0.119, 3.182, 9.673], [1.554, 9.802, 4.543], [2.734, 10.513, 1.558], [8.615, 7.138, 1.595], [0.583, 1.21, 6.904], [3.194, 7.13, 1.986], [1.002, 8.148, 10.174], [0.751, 5.107, 1.327], [2.982, 4.533, 6.135], [6.3, 10.502, 4.966], [4.023, 4.81, 3.209], [5.638, 1.838, 8.136], [6.109, 9.548, 1.708], [6.51, 10.166, 9.823], [3.863, 2.01, 5.924], [3.259, 10.122, 6.719], [6.616, 2.731, 5.529], [9.069, 7.721, 4.91], [2.464, 6.785, 4.463], [5.849, 6.933, 2.813], [10.2, 6.06, 9.466], [8.927, 4.388, 2.255], [7.593, 7.643, 7.221], [0.095, 1.799, 2.011], [9.251, 10.525, 4.724], [2.833, 2.854, 8.884], [7.555, 5.215, 4.968], [0.562, 8.245, 2.533], [4.669, 4.178, 10.59], [4.982, 6.522, 5.351], [4.592, 2.124, 3.229], [0.553, 0.352, 9.597], [2.771, 3.12, 1.412], [9.288, 10.228, 1.271], [7.633, 1.573, 2.498], [5.679, 9.192, 7.592], [9.408, 3.01, 4.852], [3.632, 9.092, 10.077], [8.687, 8.642, 9.564], [8.301, 10.417, 7.55], [8.564, 2.562, 7.401], [6.251, 7.356, 9.933], [7.861, 4.603, 10.22], [8.482, 5.014, 7.229]], "W": [[4.685, 3.199, 1.686], [4.276, 6.596, 3.653], [8.118, 3.648, 5.876], [0.881, 6.95, 8.609], [7.004, 8.675, 8.934]], "Zn": [[6.415, 1.711, 3.89], [9.176, 4.046, 8.871], [9.98, 9.885, 8.557], [1.428, 5.414, 5.473], [1.143, 1.956, 8.519], [4.591, 10.275, 0.71], [4.542, 2.342, 9.604], [9.457, 1.088, 6.277], [4.061, 3.398, 7.336], [9.391, 5.516, 0.627], [2.034, 1.493, 2.331], [7.797, 3.194, 1.165], [5.538, 9.574, 3.482], [2.387, 9.052, 2.814], [6.532, 6.076, 6.559], [3.027, 7.329, 0.13], [6.123, 5.082, 9.604], [7.451, 1.388, 8.668], [10.449, 8.984, 4.188], [3.762, 8.977, 8.195], [10.038, 1.424, 0.201], [3.77, 6.045, 7.1], [1.31, 6.449, 2.633], [7.464, 0.263, 0.947], [9.987, 8.496, 0.972], [2.665, 8.524, 5.61], [3.458, 3.395, 4.548], [1.835, 9.934, 10.515], [9.366, 6.75, 6.683], [6.798, 7.732, 1.298], [9.326, 0.686, 2.925]]}}, "structure_relaxed_by_dft": {"cubic_cell_side_angstrom": 10.596, "positions_angstrom": {"In": [[7.809, 9.244, 5.774], [2.05, 0.946, 5.53], [8.699, 6.1, 3.46], [0.162, 3.642, 2.959], [1.869, 4.15, 10.388], [5.107, 0.493, 6.61]], "O": [[2.632, 7.538, 7.429], [1.756, 2.492, 4.026], [5.329, 5.076, 7.79], [8.137, 1.776, 10.368], [4.01, 8.63, 3.971], [0.015, 8.282, 7.6], [2.417, 5.982, 9.43], [5.105, 1.641, 0.723], [6.21, 4.043, 2.076], [0.545, 5.832, 7.108], [0.115, 5.446, 4.059], [0.116, 3.174, 9.662], [1.54, 9.783, 4.526], [2.746, 10.492, 1.549], [8.594, 7.122, 1.593], [0.578, 1.228, 6.876], [3.2, 7.117, 1.981], [0.974, 8.139, 10.125], [0.764, 5.093, 1.332], [2.983, 4.524, 6.137], [6.288, 10.472, 4.951], [4.023, 4.8, 3.199], [5.602, 1.852, 8.119], [6.11, 9.521, 1.694], [6.471, 10.149, 9.788], [3.854, 2.004, 5.899], [3.243, 10.111, 6.7], [6.59, 2.696, 5.529], [9.031, 7.693, 4.902], [2.46, 6.775, 4.453], [5.852, 6.931, 2.823], [10.191, 6.018, 9.445], [8.913, 4.378, 2.248], [7.575, 7.624, 7.225], [0.099, 1.799, 2.002], [9.217, 10.493, 4.713], [2.833, 2.851, 8.877], [7.513, 5.184, 4.954], [0.562, 8.231, 2.509], [4.659, 4.195, 10.594], [4.966, 6.514, 5.365], [4.587, 2.115, 3.22], [0.558, 0.349, 9.569], [2.768, 3.114, 1.409], [9.27, 10.21, 1.26], [7.626, 1.574, 2.487], [5.671, 9.182, 7.548], [9.389, 3.011, 4.826], [3.631, 9.069, 10.058], [8.663, 8.614, 9.559], [8.264, 10.379, 7.544], [8.548, 2.55, 7.381], [6.216, 7.328, 9.906], [7.842, 4.608, 10.201], [8.454, 5.003, 7.209]], "W": [[4.677, 3.234, 1.703], [4.272, 6.595, 3.664], [8.094, 3.626, 5.866], [0.896, 6.938, 8.589], [6.984, 8.652, 8.902]], "Zn": [[6.402, 1.697, 3.871], [9.173, 4.069, 8.856], [9.967, 9.847, 8.541], [1.421, 5.38, 5.462], [1.143, 1.956, 8.496], [4.597, 10.271, 0.699], [4.515, 2.303, 9.618], [9.432, 1.07, 6.266], [4.095, 3.382, 7.326], [9.379, 5.508, 0.625], [2.035, 1.485, 2.326], [7.78, 3.194, 1.155], [5.532, 9.553, 3.458], [2.382, 9.036, 2.804], [6.53, 6.052, 6.556], [3.101, 7.291, 0.12], [6.111, 5.097, 9.595], [7.418, 1.393, 8.651], [10.415, 8.954, 4.166], [3.755, 8.983, 8.179], [10.017, 1.424, 0.193], [3.756, 6.033, 7.104], [1.31, 6.441, 2.629], [7.441, 0.265, 0.935], [9.956, 8.475, 0.947], [2.648, 8.509, 5.603], [3.459, 3.401, 4.544], [1.832, 9.906, 10.501], [9.356, 6.738, 6.675], [6.777, 7.7, 1.275], [9.315, 0.683, 2.918]]}}, "run_times": ["r²SCAN response to a field in our DFT code, 4 runs (97 to 103 atoms): 28 to 36 s each on one H100."]}